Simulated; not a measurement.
{"formula": "Zn2P2S6", "space_group": "C2/m", "property": "relaxed structure and ground state", "method": {"name": "B3LYP", "program": "dft", "in_general": "The crystal is relaxed with density functional theory in a plane-wave PAW code, using B3LYP, a hybrid functional that was fitted to molecules, with a fifth of exact exchange, with spin. DFT starts from a learned potential's guess (PET-MAD or PET-OMat) where that lies near the starting structure, and from the starting structure too where the guess goes far. A few collinear magnetic orders are tried wherever a moment survives, and the relaxation keeps the starting symmetry unless such an order lowers it. All this is at 0 K, for perfectly ordered crystals, without zero-point energy, spin–orbit coupling, a Hubbard U or long-range dispersion forces. Here r²SCAN relaxes each crystal first and searches its magnetic orders. B3LYP then relaxes it again on a coarser k-mesh, and its energy is corrected to the usual mesh by the change that r²SCAN shows between the two. In HSE06, where we tested it, that leaves an error of about 2 meV per atom in an insulator, and up to 20 in a metal. Where both functionals give a crystal no moments and a gap of over 0.15 eV, and r²SCAN shows that the coarser mesh displaces its structure, that is corrected in the same way."}, "notes": ["Its formula, as written here, counts as 2 formula units."], "caution": "Some of these results are doubtful; see the notes after them.", "structure": {"cell": {"a": 6.092, "b": 10.553, "c": 11.131, "beta": 102.96}, "sites": [["Zn", "4g", 0, 0.1666, 0], ["P", "4i", 0.4582, 0, 0.8982], ["S", "4i", 0.2363, 0, 0.1491], ["S", "8j", 0.2236, 0.3376, 0.149]], "relaxed_in": "B3LYP", "starting_structure": "a calculated one from the Materials Project", "before_relaxation": {"space_group": "C2/m", "cell": {"a": 6.011, "b": 10.41, "c": 7.493, "beta": 105.37}, "sites": [["Zn", "4g", 0, 0.167, 0], ["P", "4i", 0.4493, 0, 0.847], ["S", "4i", 0.245, 0, 0.2236], ["S", "8j", 0.2384, 0.3355, 0.2238]]}}, "values": {"volume_Å3_per_atom": 34.87, "density_g_per_cm3": 1.83, "formation_energy_eV_per_atom": -0.475, "band_gap_eV": 3.36, "least_direct_gap_eV": 3.81, "magnetic_order": "none"}, "notes_on_the_results": {"notes": ["Relaxed Zn₂P₂S₆ (its formula unit is taken as ZnPS₃): space group C2/m, 10 atoms in the primitive cell, 34.87 Å³ per atom, 1.83 g/cm³", "Neighbours: Zn has 6 S at 2.62 Å [ZnS₆ octahedron, angles 86 to 96°]. P has 3 S at 2.04 Å and 1 P at 2.21 Å. S1 has 1 P at 2.04 Å and 2 Zn at 2.62 Å. S2 has 1 P at 2.04 Å and 2 Zn at 2.62 Å. The shortest Zn–Zn distance is 3.52 Å.", "The strongest bonds, judged by their lengths, form layers, and the shortest contact between those is S–S at 7.75 Å.", "Formation energy: −0.475 eV per atom, from hcp Zn (space group P6_3/mmc), black P (space group Cmce; measured enthalpies usually start from red P or else from white P, which lies higher) and orthorhombic S₈ (space group Fddd).", "Magnetism: no moments.", "r²SCAN had relaxed the crystal to 20.78 Å³ per atom.", "Band gap (B3LYP): 3.36 eV, indirect, from a point near k = (0.66, 0, −0.29) to Γ. The least direct gap is 3.81 eV, at Γ. On this structure r²SCAN's gap is 2.45 eV, from a point near k = (0.67, 0, −0.56) to Γ, and its least direct gap is 2.92 eV. Here k is in the reciprocal axes of the conventional cell."], "on_the_method": {"caveats": ["Its layers, chains or molecules are all but unbound in this functional, so its volume probably depends on where the relaxation stopped."]}}, "run_times": {"this_calculation": ["r²SCAN single point, 3 runs (10 atoms): from 4 s (18 k-points) to 8 s (120 k-points) on 4 vCPUs (AMD EPYC), summing to 19 s.", "r²SCAN relaxation (10 atoms, 48 k-points, 9 steps): 12 s on 4 vCPUs (AMD EPYC).", "r²SCAN relaxation (10 atoms, 200 k-points, 2 steps): 6 s on 16 vCPUs (AMD EPYC).", "B3LYP relaxation, 2 runs (10 atoms): 14 s (18 k-points, 2 steps) and 1.9 min (30 k-points, 24 steps) on 16 vCPUs (AMD EPYC).", "r²SCAN single point with band energies (10 atoms, 30 k-points, bands at 68 k-points): 7 s on 16 vCPUs (AMD EPYC).", "r²SCAN single point with band energies (10 atoms, 30 k-points, bands at 17 k-points): 6 s on 4 vCPUs (AMD EPYC).", "B3LYP single point with band energies (10 atoms, 30 k-points, bands at 6 k-points): 17 s on 16 vCPUs (AMD EPYC).", "Together these used 45 vCPU-minutes."]}}